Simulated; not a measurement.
{"formula": "Ir2Zn2B", "space_group": "Cmcm", "property": "Mössbauer parameters", "of": {"nucleus": "193Ir"}, "method": {"name": "r²SCAN", "program": "dft", "known_error": "These runs use's own PAW data, which differ from the ground state's."}, "notes": ["Spin–orbit coupling is left out, which can move the gradients at and beside Ir. In our tests it moved some heavy elements' by next to nothing, and Bi's in Bi₂Se₃ by over half.", "Where the asymmetry is near 1, the signs and Vzz's axis say little."], "structure": {"cell": {"a": 2.818, "b": 26.475, "c": 10.176}, "sites": [["Ir", "4c", 0, 0.3283, 0.25], ["Ir", "4c", 0, 0.5197, 0.25], ["Ir", "8f", 0, 0.3312, 0.5315], ["Ir", "8f", 0, 0.4254, 0.1088], ["Zn", "4a", 0, 0, 0], ["Zn", "4c", 0, 0.18, 0.25], ["Zn", "8f", 0, 0.0887, 0.1193], ["Zn", "8f", 0, 0.239, 0.6105], ["B", "4c", 0, 0.9595, 0.25], ["B", "8f", 0, 0.1388, 0.6054]], "relaxed_in": "r²SCAN", "starting_structure": "a measured one from the Crystallography Open Database"}, "values": {"sites": {"Ir1": {"isomer_shift_mm_per_s": -0.65, "quadrupole_splitting_mm_per_s": -1.61, "Vzz_1e21_V_per_m2": -10.4, "asymmetry": 0.08, "Vzz_axis": "along a"}, "Ir2": {"isomer_shift_mm_per_s": -0.71, "quadrupole_splitting_mm_per_s": 4.17, "Vzz_1e21_V_per_m2": 23.5, "asymmetry": 0.98}, "Ir3": {"isomer_shift_mm_per_s": -0.51, "quadrupole_splitting_mm_per_s": -2.8, "Vzz_1e21_V_per_m2": -16.6, "asymmetry": 0.77, "Vzz_axis": "along a"}, "Ir4": {"isomer_shift_mm_per_s": -0.59, "quadrupole_splitting_mm_per_s": -1.58, "Vzz_1e21_V_per_m2": -9.65, "asymmetry": 0.63, "Vzz_axis": "along a"}}, "mean_isomer_shift_mm_per_s": -0.59}, "ground_state": {"method": "r²SCAN", "program": "dft", "energy_above_hull_meV_per_atom": 0, "magnetic_order": "none"}, "notes_on_the_results": {"notes": ["The parameters are for atoms at rest. Velocities are for the γ ray of 73 keV. The splitting has the sign of eQVzz, for the ground level's tabulated quadrupole moment Q of +751 mb (Stone, IAEA, INDC(NDS)-0833, 2021). A site's number counts its element's sites in the structure's order.", "At Ir2 the asymmetry is so near 1 that the quadrupole splitting and Vzz have no sign.", "By Löwdin's projections in the DFT code, Ir1's d orbitals hold 8.08 electrons, and dxy + dx²−y² − (dxz + dyz)/2 − dz² is +0.22, with z along the axis of Vzz; Ir2's d orbitals hold 8.24 electrons, and dxy + dx²−y² − (dxz + dyz)/2 − dz² is +0.15, with z along the axis of Vzz; Ir3's d orbitals hold 8.27 electrons, and dxy + dx²−y² − (dxz + dyz)/2 − dz² is +0.14, with z along the axis of Vzz. These counts move charge from anions to cations, so they compare only between sites with like neighbours, and to about 0.03 electron. A positive imbalance makes Vzz more positive, but uneven p orbitals, which aren't counted, often outweigh it.", "The isomer shift is against Ir metal, from the density at the nucleus by a straight line that is fitted to the measured shifts of 7 sites. So few sites make the known error itself unsure, and five of them are complex ions, which we calculated in salts of our own choice."]}, "run_times": {"this_property": ["r²SCAN single point with electric field gradients (30 atoms, 400 k-points): 4.8 min on 4 vCPUs (Intel Xeon).", "r²SCAN single point with electric field gradients on a coarser k-mesh as a check (30 atoms, 180 k-points): 69 s on 4 vCPUs (Intel Xeon).", "r²SCAN single point (30 atoms, 240 k-points): 65 s on 16 vCPUs (AMD EPYC).", "Together these used 41 vCPU-minutes."]}}